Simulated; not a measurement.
{"formula": "ZrNiH", "space_group": "Cmcm", "property": "plasma frequency and Fermi velocity", "method": {"name": "r²SCAN", "program": "The DFT code and BoltzTraP2 26.3.1", "known_error": "In our tests on 28 metals, its plasma frequencies missed the measured ones by 13% in the median and were mostly too high, most of all in the magnets Fe and FeSn, at 1.7 and 2.6 times the measured."}, "notes": ["BoltzTraP2 interpolated the bands from 475 irreducible k-points. The sums over the Fermi surface are at 300 K, without spin–orbit coupling. The plasma frequency is Drude's, unscreened. All electrons are taken to have one mean free path λ, which isn't calculated. Correlations that make electrons heavier are left out."], "values": {"plasma_frequency_eV": 4.61, "rms_fermi_velocity_1e5_m_per_s": 4.49, "resistivity_times_mean_free_path_1e-16_ohm_m2": 11.0, "lowest_plasma_frequency_eV": 2.67, "highest_plasma_frequency_eV": 5.64, "resistivity_times_mean_free_path_along_best_axis_1e-16_ohm_m2": 7.37, "resistivity_times_mean_free_path_along_worst_axis_1e-16_ohm_m2": 32.1}, "structure": {"cell": {"a": 3.354, "b": 10.476, "c": 3.91}, "sites": [["Zr", "4c", 0, 0.1416, 0.25], ["Ni", "4c", 0, 0.4313, 0.25], ["H", "4c", 0, 0.7687, 0.25]], "relaxed_in": "r²SCAN", "starting_structure": "a calculated one from the Materials Project"}, "ground_state": {"method": "r²SCAN", "program": "dft", "energy_above_hull_meV_per_atom": 82, "magnetic_order": "none"}, "notes_on_the_results": {"notes": ["The plasma frequency is 5.64 eV along a, 4.99 along c and 2.67 along b, with a root mean square of 4.61. On their own k-mesh, these sums have 0.46 states per eV and atom at the Fermi level.", "The resistivity times λ is 7.37 × 10⁻¹⁶ Ω m² along a, 9.49 along c and 32.1 along b, with a harmonic mean of 11.0."]}, "run_times": {"this_property": ["r²SCAN single point with band energies, 2 runs (6 atoms, 648 k-points): 11 s (bands at 320 k-points) and 12 s (bands at 192 k-points) on 4 vCPUs (AMD EPYC).", "r²SCAN single point with band energies (6 atoms, 648 k-points, bands at 475 k-points): 6 s on 16 vCPUs (AMD EPYC).", "BoltzTraP2, band interpolation and Boltzmann transport, 2 runs (6 atoms, 5 bands): 5 s (192 irreducible k-points) and 6 s (475 irreducible k-points) on 4 vCPUs (AMD EPYC).", "Together these used 3.9 vCPU-minutes."]}}